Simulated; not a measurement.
{"material": "amorphous La₀.₇Al₀.₃O₀.₉₁N₀.₃₉ on monolayer MoTe₂", "family": "amorphous insulators on monolayer channels", "design": {"channel": "MoTe2", "host": "La", "guest": "Al", "share": 0.3, "nitrogen": 0.3}, "what": "one periodic stack of amorphous La₀.₇Al₀.₃O₀.₉₁N₀.₃₉ and monolayer MoTe₂, with two interfaces", "formula": "Al18La42Mo12H8N24O58Te24", "method": "A stack is periodic, with one perfect trigonal prismatic sheet of 12 formula units between the two faces of a film of the insulator. The film was melted and quenched alone by the learned potential PET-MAD, with every mass set to 25 u, and four hydrogens on each face, which extra anions balance (two H₂O in an oxide). Restraints kept it within 21 Å, the anions apart, and each hydrogen on an anion near its face. That potential, with D3's dispersion, laid the sheet on the film and set the stack's height. Then r²SCAN+rVV10 relaxed its atoms for up to about eight steps at Γ, and r²SCAN at one other k-point lined up the sheet and the film's middle by the potentials at their atoms. The insulator's edges are medians over 6 cells of the glass alone, which PET-MAD quenched and r²SCAN relaxed. They are from PBE0 with 1/ε∞ of exact exchange, in one snapshot of PET-MAD's zero-point and 300 K vibrations. The sheet is cut from the 2H crystal, as r²SCAN+rVV10 relaxes that. Its edges are the free sheet's in HSE06, each moved as spin–orbit coupling moves r²SCAN's. The code is our DFT code, but for the crystal, the spin–orbit shifts and the glass's ε∞, which are VASP's.", "check_against_measurements": {"summary": "This method failed its check, against 20 barriers for holes by photoemission on MoS₂ and WS₂ of one or more layers. A change of insulator was 1.31 eV off (root mean square), where 0.5 was allowed and predicting no change gives 1.28. The values were 1.0 eV off, and the worst, one each of TiO₂ and ZnO, 2.5 eV. Three changes of channel on silica were 0.95 eV off, against 0.57. Six conduction edges by internal photoemission were from 0.4 eV too low to 1.4 eV too high. These figures are from before hydrogen was tethered to the anions in the melt. The channel's gap, which the barrier for electrons subtracts, is unchecked, as are the density, the permittivity and the bonds.", "properties": {}}, "caveats": ["The barriers rest on the dipoles of the film's faces, which the potential and the assumed amount of hydrogen set, and the standard errors leave that out. The potential feels no long-range field, and nothing keeps a film unpolarised. So a stack's barriers are for the film's middle, between faces whose own can differ by 2 eV. An insulator that is grown on a sheet may meet it quite differently, and its screening of the sheet's gap isn't included.", "A stack has a gap if r²SCAN gives it over 0.3 eV at its one k-point. The others are averaged in, and the mean is unsound if they are the majority.", "By our own rule, a cell is partly crystallised if its cations' strongest Bragg peak is over half a perfect crystal's. Glassy ones have 0.15 to 0.4 of it, and some lie between.", "The hybrid's gaps of these glasses can miss those of real films by about 2 eV either way. Silica's is 9.9 eV against a measured 8.9 (Afanas'ev and Stesmans, 2000).", "The quick quench leaves defects in some films, such as molecules of water, or silicon with under four anions."], "this_stack": {"electron_barrier_ev": null, "hole_barrier_ev": null, "r2scan_gap_at_one_k_point_ev": 0.088}, "mean_of_all_stacks": {"electron_barrier_ev": null, "hole_barrier_ev": null, "percent_with_a_gap": 25.0}, "partly_crystallised": false, "strongest_bragg_peak_of_the_cations": 0.184, "closest_pair_across_without_hydrogen": {"atoms": "Te–O", "angstrom": 3.31}, "hydrogens_on_no_anion": 0, "oxygens_with_two_or_more_hydrogens": 0, "quench_ps": 15.0, "structure_from_learned_potential": {"lattice_angstrom": [[12.271, 0.0, 0.0], [-6.135, 10.627, 0.0], [0.0, 0.0, 26.945]], "sites_fractional": [["Mo", 0.166, 0.6711, 0.0655], ["Te", 0.8357, 0.3411, 0.9977], ["Te", 0.8372, 0.3398, 0.1307], ["Mo", 0.3364, 0.0118, 0.066], ["Te", 0.003, 0.6736, 0.9977], ["Te", 0.0037, 0.6759, 0.1324], ["Mo", 0.1722, 0.1728, 0.0649], ["Te", 0.8371, 0.8402, 0.9979], ["Te", 0.8381, 0.8432, 0.1297], ["Mo", 0.336, 0.5094, 0.0653], ["Te", 0.0059, 0.174, 0.9971], ["Te", 0.0045, 0.1756, 0.128], ["Mo", 0.5062, 0.8414, 0.0651], ["Te", 0.1711, 0.5095, 0.9972], ["Te", 0.1676, 0.5058, 0.1318], ["Mo", 0.5008, 0.3384, 0.0652], ["Te", 0.1716, 0.0082, 0.9972], ["Te", 0.1698, 0.0079, 0.133], ["Mo", 0.6694, 0.6765, 0.0649], ["Te", 0.3351, 0.3416, 0.9992], ["Te", 0.336, 0.342, 0.1317], ["Mo", 0.8356, 0.0079, 0.063], ["Te", 0.5032, 0.6736, 0.9981], ["Te", 0.5031, 0.6745, 0.1322], ["Mo", 0.6684, 0.1741, 0.0639], ["Te", 0.3357, 0.843, 0.0027], ["Te", 0.3361, 0.8401, 0.1314], ["Mo", 0.8402, 0.509, 0.0654], ["Te", 0.5011, 0.174, 0.9973], ["Te", 0.5048, 0.175, 0.1321], ["Mo", 0.006, 0.842, 0.0645], ["Te", 0.6712, 0.5082, 0.0001], ["Te", 0.6703, 0.5083, 0.1299], ["Mo", 0.0042, 0.3431, 0.0634], ["Te", 0.6691, 0.0073, 0.9965], ["Te", 0.672, 0.0103, 0.1302], ["N", 0.1017, 0.9108, 0.3018], ["La", 0.9157, 0.8669, 0.258], ["La", 0.8999, 0.647, 0.5314], ["La", 0.2068, 0.1866, 0.2919], ["O", 0.4805, 0.8811, 0.4314], ["O", 0.5257, 0.0493, 0.3505], ["Al", 0.6169, 0.9052, 0.4663], ["O", 0.9719, 0.5909, 0.6915], ["La", 0.5537, 0.6267, 0.5593], ["La", 0.8698, 0.1497, 0.2419], ["N", 0.7353, 0.8773, 0.6979], ["La", 0.6918, 0.9838, 0.6234], ["La", 0.2007, 0.9772, 0.5283], ["O", 0.3796, 0.2261, 0.2373], ["O", 0.4829, 0.0381, 0.6556], ["O", 0.3225, 0.392, 0.4032], ["O", 0.0641, 0.8256, 0.5886], ["La", 0.1756, 0.1738, 0.4269], ["O", 0.4856, 0.9681, 0.884], ["O", 0.3733, 0.9423, 0.5654], ["La", 0.9845, 0.9438, 0.6222], ["N", 0.1998, 0.6441, 0.621], ["O", 0.1842, 0.784, 0.8905], ["O", 0.5579, 0.6106, 0.6559], ["Al", 0.328, 0.2164, 0.7751], ["La", 0.2501, 0.8496, 0.6471], ["O", 0.8126, 0.4772, 0.881], ["O", 0.3361, 0.3551, 0.8031], ["N", 0.86, 0.219, 0.3214], ["O", 0.1264, 0.5201, 0.5192], ["La", 0.3553, 0.5624, 0.3402], ["O", 0.5886, 0.5497, 0.8174], ["O", 0.3789, 0.4044, 0.3034], ["O", 0.5853, 0.6233, 0.383], ["O", 0.3909, 0.7731, 0.3339], ["Al", 0.7941, 0.4686, 0.4368], ["La", 0.5527, 0.8493, 0.2567], ["La", 0.5385, 0.4512, 0.2517], ["La", 0.0305, 0.9141, 0.7554], ["Al", 0.4662, 0.0944, 0.5971], ["N", 0.632, 0.3101, 0.4304], ["O", 0.3526, 0.7209, 0.5217], ["La", 0.9178, 0.3927, 0.758], ["La", 0.2611, 0.5115, 0.7863], ["Al", 0.4584, 0.8601, 0.5541], ["Al", 0.5164, 0.9005, 0.3665], ["O", 0.9065, 0.0868, 0.6119], ["N", 0.3437, 0.7852, 0.8148], ["O", 0.7873, 0.6781, 0.7044], ["N", 0.0665, 0.3208, 0.7719], ["O", 0.6599, 0.7807, 0.472], ["O", 0.3325, 0.1566, 0.3575], ["La", 0.6435, 0.3856, 0.8222], ["La", 0.5298, 0.406, 0.658], ["N", 0.308, 0.7624, 0.7156], ["O", 0.0064, 0.3936, 0.6685], ["O", 0.1436, 0.8296, 0.7868], ["O", 0.0768, 0.777, 0.4831], ["Al", 0.8202, 0.5529, 0.7136], ["O", 0.9402, 0.5038, 0.5914], ["La", 0.0376, 0.3932, 0.3612], ["O", 0.2226, 0.5572, 0.4118], ["N", 0.3249, 0.503, 0.5772], ["O", 0.8249, 0.8109, 0.3373], ["N", 0.6453, 0.8881, 0.3416], ["O", 0.5903, 0.3428, 0.3081], ["La", 0.3746, 0.6368, 0.6636], ["Al", 0.0426, 0.5457, 0.6442], ["O", 0.8947, 0.7859, 0.8136], ["La", 0.4938, 0.3807, 0.3827], ["Al", 0.9671, 0.438, 0.5351], ["O", 0.1538, 0.9714, 0.6811], ["La", 0.2203, 0.7135, 0.4528], ["O", 0.1489, 0.1785, 0.6474], ["N", 0.5189, 0.5084, 0.4822], ["O", 0.8875, 0.2065, 0.8813], ["O", 0.4748, 0.6842, 0.7539], ["La", 0.7292, 0.1913, 0.4974], ["Al", 0.4409, 0.4654, 0.8474], ["O", 0.0174, 0.0932, 0.2524], ["O", 0.6388, 0.0922, 0.2546], ["Al", 0.737, 0.006, 0.736], ["Al", 0.4429, 0.8106, 0.7602], ["La", 0.8666, 0.9648, 0.4986], ["Al", 0.2627, 0.1345, 0.6636], ["La", 0.5557, 0.1522, 0.7274], ["La", 0.6956, 0.7402, 0.7792], ["N", 0.6129, 0.2098, 0.5689], ["N", 0.6183, 0.9558, 0.5317], ["O", 0.7119, 0.2413, 0.7991], ["O", 0.3628, 0.5505, 0.8618], ["Al", 0.7126, 0.7385, 0.6634], ["Al", 0.6589, 0.7451, 0.3376], ["La", 0.4435, 0.1013, 0.2701], ["O", 0.5813, 0.9624, 0.7625], ["O", 0.2117, 0.8388, 0.3885], ["N", 0.6978, 0.3869, 0.6952], ["La", 0.5303, 0.327, 0.5117], ["O", 0.3409, 0.1296, 0.6067], ["N", 0.8581, 0.4516, 0.4956], ["N", 0.7711, 0.0494, 0.4462], ["La", 0.3509, 0.7359, 0.8931], ["O", 0.5582, 0.6638, 0.2849], ["Al", 0.2085, 0.7335, 0.7709], ["La", 0.3096, 0.4837, 0.4751], ["O", 0.7616, 0.9362, 0.2401], ["La", 0.995, 0.2088, 0.6918], ["O", 0.8357, 0.5337, 0.7796], ["La", 0.3158, 0.9679, 0.8486], ["O", 0.1699, 0.096, 0.7943], ["O", 0.363, 0.8944, 0.2532], ["N", 0.3373, 0.1443, 0.4744], ["O", 0.0843, 0.2171, 0.3579], ["La", 0.685, 0.0724, 0.8446], ["Al", 0.6473, 0.6375, 0.4456], ["O", 0.0602, 0.0473, 0.5468], ["O", 0.8831, 0.4574, 0.3846], ["O", 0.7699, 0.7862, 0.6013], ["N", 0.3793, 0.2289, 0.7101], ["O", 0.1667, 0.5416, 0.3059], ["N", 0.7918, 0.6153, 0.251], ["N", 0.486, 0.3758, 0.8904], ["La", 0.9828, 0.6705, 0.8459], ["Al", 0.2466, 0.5965, 0.5647], ["N", 0.7699, 0.1447, 0.6938], ["N", 0.7949, 0.6264, 0.446], ["O", 0.6053, 0.4724, 0.5803], ["La", 0.858, 0.0374, 0.3682], ["N", 0.8364, 0.0282, 0.7924], ["O", 0.4826, 0.7991, 0.6117], ["La", 0.7781, 0.3082, 0.6284], ["O", 0.4373, 0.1744, 0.8043], ["O", 0.0972, 0.5786, 0.7924], ["La", 0.9735, 0.7979, 0.3976], ["La", 0.7099, 0.273, 0.35], ["O", 0.1454, 0.2841, 0.4893], ["La", 0.0277, 0.1716, 0.8292], ["La", 0.1019, 0.2617, 0.5696], ["O", 0.911, 0.2797, 0.5518], ["La", 0.3851, 0.0457, 0.4113], ["La", 0.2086, 0.7601, 0.3035], ["N", 0.9802, 0.9723, 0.4306], ["H", 0.828, 0.5755, 0.2278], ["H", 0.8098, 0.5924, 0.2854], ["H", 0.1644, 0.953, 0.3304], ["H", 0.6635, 0.0889, 0.2887], ["H", 0.5383, 0.4258, 0.9201], ["H", 0.4189, 0.2918, 0.904], ["H", 0.9015, 0.2621, 0.9088], ["H", 0.8055, 0.4478, 0.9147]]}, "structure_after_r2scan": {"lattice_angstrom": [[12.271, 0.0, 0.0], [-6.135, 10.627, 0.0], [0.0, 0.0, 26.945]], "sites_fractional": [["Mo", 0.1827, 0.6984, 0.0656], ["Te", 0.8586, 0.3725, 0.0013], ["Te", 0.8577, 0.3699, 0.1301], ["Mo", 0.3584, 0.047, 0.0664], ["Te", 0.0228, 0.7039, 0.9972], ["Te", 0.0249, 0.7063, 0.1342], ["Mo", 0.1869, 0.1989, 0.0672], ["Te", 0.86, 0.8729, 0.0001], ["Te", 0.8601, 0.8731, 0.1288], ["Mo", 0.3573, 0.5454, 0.0655], ["Te", 0.0278, 0.2052, 0.9981], ["Te", 0.0251, 0.2068, 0.1326], ["Mo", 0.5313, 0.8722, 0.0648], ["Te", 0.1907, 0.5391, 0.9976], ["Te", 0.1908, 0.5392, 0.1336], ["Mo", 0.5282, 0.371, 0.0659], ["Te", 0.1928, 0.0405, 0.9978], ["Te", 0.1916, 0.0375, 0.1352], ["Mo", 0.6867, 0.7024, 0.0651], ["Te", 0.3549, 0.3712, 0.0025], ["Te", 0.358, 0.374, 0.1311], ["Mo", 0.8584, 0.0443, 0.0648], ["Te", 0.5248, 0.7052, 0.9972], ["Te", 0.525, 0.706, 0.133], ["Mo", 0.6853, 0.1998, 0.0643], ["Te", 0.3567, 0.8738, 0.0032], ["Te", 0.358, 0.8717, 0.1298], ["Mo", 0.8591, 0.5444, 0.0663], ["Te", 0.5237, 0.2058, 0.9974], ["Te", 0.5268, 0.2059, 0.1338], ["Mo", 0.0323, 0.872, 0.065], ["Te", 0.6922, 0.5394, 0.9989], ["Te", 0.6907, 0.54, 0.1322], ["Mo", 0.0311, 0.3729, 0.0651], ["Te", 0.6917, 0.0384, 0.9965], ["Te", 0.6908, 0.0394, 0.1316], ["N", 0.0983, 0.9098, 0.2999], ["La", 0.907, 0.8578, 0.2591], ["La", 0.8791, 0.6289, 0.5347], ["La", 0.1953, 0.1739, 0.2924], ["O", 0.473, 0.8724, 0.4319], ["O", 0.5176, 0.0356, 0.3489], ["Al", 0.6096, 0.8962, 0.4663], ["O", 0.9756, 0.5918, 0.6911], ["La", 0.5494, 0.6253, 0.5579], ["La", 0.8588, 0.1403, 0.2428], ["N", 0.7225, 0.8701, 0.6986], ["La", 0.6872, 0.9738, 0.6225], ["La", 0.1886, 0.9622, 0.5282], ["O", 0.3743, 0.2182, 0.2332], ["O", 0.4727, 0.0276, 0.6555], ["O", 0.3059, 0.3786, 0.4017], ["O", 0.0491, 0.8128, 0.588], ["La", 0.1649, 0.159, 0.428], ["O", 0.4854, 0.9645, 0.8833], ["O", 0.3664, 0.9308, 0.5651], ["La", 0.9802, 0.9356, 0.6232], ["N", 0.1969, 0.635, 0.6205], ["O", 0.1864, 0.7879, 0.8906], ["O", 0.5554, 0.5998, 0.655], ["Al", 0.3354, 0.2201, 0.7729], ["La", 0.2477, 0.838, 0.6481], ["O", 0.8138, 0.4753, 0.8805], ["O", 0.354, 0.3627, 0.8011], ["N", 0.85, 0.2069, 0.3215], ["O", 0.1199, 0.5082, 0.5197], ["La", 0.3458, 0.5503, 0.34], ["O", 0.6001, 0.5633, 0.8251], ["O", 0.3691, 0.3908, 0.3027], ["O", 0.5736, 0.611, 0.382], ["O", 0.3809, 0.7616, 0.3345], ["Al", 0.7847, 0.4552, 0.4368], ["La", 0.541, 0.8408, 0.2586], ["La", 0.5296, 0.4391, 0.2516], ["La", 0.0384, 0.9148, 0.7541], ["Al", 0.4579, 0.084, 0.5966], ["N", 0.622, 0.2963, 0.4304], ["O", 0.3486, 0.7072, 0.5218], ["La", 0.9164, 0.3911, 0.7573], ["La", 0.2586, 0.5044, 0.7883], ["Al", 0.4511, 0.8478, 0.5544], ["Al", 0.5071, 0.8882, 0.367], ["O", 0.903, 0.0825, 0.6123], ["N", 0.3418, 0.7795, 0.8148], ["O", 0.7932, 0.6833, 0.702], ["N", 0.0645, 0.3137, 0.7733], ["O", 0.6514, 0.7706, 0.4717], ["O", 0.328, 0.1437, 0.3552], ["La", 0.6448, 0.3903, 0.8202], ["La", 0.5365, 0.399, 0.6511], ["N", 0.3049, 0.7474, 0.7166], ["O", 0.0014, 0.3875, 0.6683], ["O", 0.1459, 0.8251, 0.7851], ["O", 0.0625, 0.7621, 0.4827], ["Al", 0.823, 0.5557, 0.7117], ["O", 0.936, 0.4964, 0.591], ["La", 0.03, 0.3786, 0.3639], ["O", 0.2115, 0.5487, 0.4117], ["N", 0.3176, 0.4887, 0.5777], ["O", 0.8145, 0.796, 0.337], ["N", 0.6347, 0.874, 0.3411], ["O", 0.5801, 0.3317, 0.3075], ["La", 0.3689, 0.6211, 0.6639], ["Al", 0.0388, 0.539, 0.6435], ["O", 0.9065, 0.7953, 0.8159], ["La", 0.4808, 0.3672, 0.3821], ["Al", 0.9601, 0.4286, 0.5346], ["O", 0.1585, 0.9656, 0.6806], ["La", 0.2104, 0.7042, 0.454], ["O", 0.142, 0.1663, 0.6502], ["N", 0.5073, 0.498, 0.4806], ["O", 0.8855, 0.1986, 0.8833], ["O", 0.4771, 0.6785, 0.7569], ["La", 0.72, 0.1824, 0.497], ["Al", 0.4467, 0.4702, 0.8489], ["O", 0.0086, 0.0837, 0.2498], ["O", 0.6258, 0.0864, 0.2525], ["Al", 0.7275, 0.0002, 0.7357], ["Al", 0.4423, 0.8024, 0.7605], ["La", 0.8593, 0.9607, 0.501], ["Al", 0.263, 0.1296, 0.6628], ["La", 0.5564, 0.1516, 0.7252], ["La", 0.7034, 0.7459, 0.7804], ["N", 0.605, 0.2056, 0.5706], ["N", 0.6111, 0.9457, 0.5316], ["O", 0.7148, 0.246, 0.7991], ["O", 0.3597, 0.5454, 0.8646], ["Al", 0.7056, 0.7342, 0.6635], ["Al", 0.6486, 0.7314, 0.3364], ["La", 0.4257, 0.087, 0.2723], ["O", 0.5738, 0.9598, 0.7631], ["O", 0.2019, 0.8286, 0.3885], ["N", 0.7008, 0.3883, 0.694], ["La", 0.5271, 0.3229, 0.5106], ["O", 0.335, 0.1226, 0.6048], ["N", 0.8477, 0.4385, 0.4958], ["N", 0.7623, 0.0417, 0.4459], ["La", 0.3491, 0.7366, 0.8929], ["O", 0.5491, 0.6521, 0.2835], ["Al", 0.2058, 0.7242, 0.771], ["La", 0.2979, 0.4708, 0.4742], ["O", 0.7501, 0.9265, 0.2381], ["La", 0.9881, 0.2008, 0.6922], ["O", 0.8345, 0.5386, 0.778], ["La", 0.319, 0.9673, 0.8434], ["O", 0.1784, 0.0991, 0.7927], ["O", 0.3505, 0.8787, 0.2531], ["N", 0.3304, 0.1369, 0.4734], ["O", 0.072, 0.1987, 0.3571], ["La", 0.6838, 0.0737, 0.8434], ["Al", 0.6367, 0.6272, 0.4443], ["O", 0.0572, 0.0399, 0.5481], ["O", 0.8753, 0.4441, 0.3854], ["O", 0.7594, 0.7909, 0.6016], ["N", 0.3845, 0.2298, 0.7072], ["O", 0.1547, 0.5266, 0.3066], ["N", 0.7866, 0.6055, 0.25], ["N", 0.4831, 0.3709, 0.8907], ["La", 0.983, 0.6707, 0.8455], ["Al", 0.2412, 0.584, 0.5647], ["N", 0.7638, 0.1398, 0.6944], ["N", 0.7792, 0.6084, 0.4456], ["O", 0.6326, 0.4914, 0.5739], ["La", 0.8481, 0.0222, 0.3695], ["N", 0.8259, 0.0199, 0.7926], ["O", 0.4767, 0.7856, 0.6113], ["La", 0.7765, 0.2979, 0.6274], ["O", 0.4429, 0.1756, 0.802], ["O", 0.0933, 0.5735, 0.7951], ["La", 0.9637, 0.7834, 0.401], ["La", 0.7017, 0.2617, 0.3494], ["O", 0.1307, 0.2707, 0.4884], ["La", 0.0198, 0.1591, 0.8284], ["La", 0.0972, 0.2531, 0.5703], ["O", 0.9019, 0.27, 0.5517], ["La", 0.384, 0.0397, 0.4128], ["La", 0.1964, 0.7455, 0.3055], ["N", 0.9685, 0.9571, 0.4333], ["H", 0.8249, 0.5612, 0.2305], ["H", 0.802, 0.5909, 0.2862], ["H", 0.1588, 0.9427, 0.3297], ["H", 0.6473, 0.0817, 0.2871], ["H", 0.5359, 0.4135, 0.9212], ["H", 0.4119, 0.2863, 0.9019], ["H", 0.9059, 0.2714, 0.9034], ["H", 0.8133, 0.4392, 0.9123]]}, "definitions": "The barrier for holes is the channel's valence edge less the insulator's, and that for electrons is the insulator's conduction edge less the channel's. By our own rule, the glass's valence edge passes over one filled level for every 20 anions, which in oxides usually puts it 0.2 to 0.7 eV under the highest, and with nitrogen can put it further. Its conduction edge passes over up to as many empty levels that are spread over fewer than ten atoms.", "notes_on_the_results": {"why_null": "Most of this design's stacks have no gap, so charge can cross their interfaces and pin the line-up. The mean barriers are left null, as are those of each stack with no gap."}, "run_times": ["r²SCAN and HSE06 on the channel in our DFT code, 2 runs (3 to 12 atoms): 17 to 235 s each on 16 vCPUs (AMD EPYC, Intel Xeon).", "melt, quench and vibrations of the glass with PET-MAD, 6 runs (99 atoms): 1,739 to 2,345 s each on 4 vCPUs (AMD EPYC).", "r²SCAN relaxation of the glass in our DFT code, 6 runs (99 atoms): 188 to 431 s each on 16 vCPUs (AMD EPYC).", "levels of the glass in our DFT code, once with HSE06 and twice with dielectric-dependent PBE0, 6 runs (99 atoms): 230 to 363 s each on 16 vCPUs (AMD EPYC).", "melt and quench of the film with PET-MAD, 16 runs (150 atoms): 1,892 to 2,724 s each on 4 vCPUs (AMD EPYC).", "relaxation of the sheet on the film with PET-MAD and D3, 16 runs (186 atoms): 389 to 907 s each on 4 vCPUs (AMD EPYC).", "r²SCAN+rVV10 relaxation of the stack in our DFT code, 16 runs (186 atoms): 154 to 288 s each on 16 vCPUs (AMD EPYC, Intel Xeon)."]}